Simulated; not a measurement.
{"formula": "CdBeSe2", "space_group": "I-42d", "property": "band gap", "method": {"name": "HSE06, without phonons or spin–orbit coupling, but for the values that name the coupling", "program": "dft", "known_error": "In our tests on 150 semiconductors to which it gave 1 to 4 eV, HSE06 missed the measured gap by 0.3 eV on average, and was up to about 1 eV too narrow in ionic ones."}, "notes": ["The change that spin–orbit coupling makes to the gap is from HSE06 made self-consistent with it.", "In our tests on 16 gaps under 4 eV, HSE06 with the coupling was 0.2 eV narrower than measured on average, and it can be 1 eV narrower in an ionic crystal."], "values": {"band_gap_eV": 2.77, "gap_type": "direct", "valence_top_at": "Γ", "conduction_bottom_at": "Γ", "least_direct_gap_eV": 2.77, "band_gap_with_spin_orbit_eV": 2.65, "least_direct_gap_with_spin_orbit_eV": 2.65}, "structure": {"cell": {"a": 5.731, "c": 10.8}, "sites": [["Cd", "4a", 0, 0, 0], ["Be", "4b", 0, 0, 0.5], ["Se", "8d", 0.3088, 0.25, 0.125]], "relaxed_in": "r²SCAN", "starting_structure": "a calculated one from the Alexandria database"}, "ground_state": {"method": "r²SCAN", "program": "dft", "energy_above_hull_meV_per_atom": 29, "band_gap_eV": 2.33, "magnetic_order": "none"}, "run_times": {"this_property": ["HSE06 single point (8 atoms, 75 k-points): 17 s on 16 vCPUs (AMD EPYC).", "r²SCAN+SOC single point with band energies (8 atoms, 32 k-points, with a search for the band edges over many further k-points): 11 s on 16 vCPUs (AMD EPYC).", "HSE06+SOC single point (8 atoms, 75 k-points): 86 s on 16 vCPUs (AMD EPYC).", "Together these used 30 vCPU-minutes."]}}